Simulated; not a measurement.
{"formula": "Li3NbO4", "space_group": "I-43m", "property": "relaxed structure and formation energy", "method": {"name": "r²SCAN", "program": "dft", "known_error": "On oxides and halides in our tests, it missed measured formation enthalpies by 0.07 eV per atom and volumes by 1% on average. Its competing phases and elements may have used one too. Put on one zero, their energies agreed within 0.13 meV per atom in nine of ten, but about one magnetic run in fifty ended in another state."}, "notes": ["A learned potential took the relaxation's first steps, and DFT finished it. No distortion of lower symmetry was looked for, except any that an order of spins or orbitals brings, so the crystal may be unstable against one.", "The hull is built from a list of measured and predicted phases of these elements, in the same method. Most of those were relaxed by a learned potential and then loosely by DFT, which in a few left the potential's cell as it was.", "In our tests the cohesive energies of 22 transition metals missed by 0.4 eV per atom on average, and a compound carries its elements' errors in proportion.", "A label such as O1 counts that element's sites, in the structure's order.", "The formation energy is relative to bcc Li, bcc Nb and O₂ molecules.", "In a wide-gap oxide of Ti, V, Nb, Ta, Mo or W, the gap in r²SCAN is typically 0 to 15% below the measured edge of absorption, by our tests."], "values": {"formation_energy_eV_per_atom": -2.628, "energy_above_hull_meV_per_atom": 0, "cohesive_energy_eV_per_atom": 5.44, "band_gap_eV": 4.48, "gap_is_direct": true, "least_direct_gap_eV": 4.48, "density_g_per_cm3": 3.99, "volume_Å3_per_atom": 9.25, "magnetic_order": "none", "dimensions_of_bonding": 3, "is_polar": false, "nearest_neighbours_Å": {"Nb–O": 1.88, "Li–O": 2.05}, "neighbours": {"Li": "6 O at 2.05 to 2.36 Å [LiO₆ octahedron, uneven bonds, angles 81 to 98°]", "Nb": "6 O (3 at 1.88 and 3 at 2.16 Å) [NbO₆ octahedron, uneven bonds, angles 77 to 99°]", "O1": "3 Nb at 2.16 Å and 3 Li at 2.36 Å", "O2": "1 Nb at 1.88 Å and 5 Li (1 at 2.05, 2 at 2.07 and 2 at 2.16 Å)"}, "shortest_distances_of_other_pairs_Å": {"Li–Li": 2.71, "Li–Nb": 2.84, "Nb–Nb": 3.34}, "lowest_mixture_of_other_formulas": [{"formula": "Li8Nb2O9", "space_group": "P-1", "share_of_atoms": 0.792, "formation_energy_eV_per_atom": -2.539, "structure_is_from": "the Materials Project"}, {"formula": "LiNbO3", "space_group": "R3c", "share_of_atoms": 0.208, "formation_energy_eV_per_atom": -2.797, "structure_is_from": "the Materials Project"}], "energy_above_that_mixture_meV_per_atom": -35}, "measured": ["Measured at 295 K: a = 8.412 Å (Ukei et al., Acta Crystallographica C, 1994; COD 2009724). The relaxed volume is 0.5% smaller. In the measured cell, the relaxed fractional coordinates put every atom within 0.07 Å of its measured place.", "Measured: volume 9.30 Å³/atom (295 K, diffraction)."], "structure": {"cell": {"a": 8.397}, "sites": [["Li", "24g", 0.1211, 0.1211, 0.3937], ["Nb", "8c", 0.3594, 0.3594, 0.3594], ["O", "8c", 0.1134, 0.1134, 0.1134], ["O", "24g", 0.123, 0.123, 0.6372]], "relaxed_in": "r²SCAN", "before_relaxation": {"source": "a measured one from the Crystallography Open Database", "space_group": "I-43m", "cell": {"a": 8.412}, "sites": [["Li", "24g", 0.1218, 0.1218, 0.3954], ["Nb", "8c", 0.3597, 0.3597, 0.3597], ["O", "8c", 0.109, 0.109, 0.109], ["O", "24g", 0.1247, 0.1247, 0.6399]]}}, "notes_on_the_results": {"notes": ["Through its 6 O, Li shares edges with 9 Li and 3 Nb, and corners with 4 Li (Li–O–Li 168°) and 2 Nb. Through its 6 O, Nb shares edges with 9 Li and 3 Nb, and corners with 6 Li.", "Another structure of this formula, in space group C2/m, lies 8 meV per atom above the crystal.", "The relaxed crystal is itself among the listed phases, one from the Materials Project, and the Materials Project or the COD lists a sample in its space group.", "No moments survive from a start with parallel spins.", "The band gap is direct, at Γ."]}, "run_times": {"relaxation_and_ground_state": ["The learned potential PET-MAD, first guess at the structure, which DFT may not use (32 atoms): 11 s on 4 vCPUs (AMD EPYC).", "r²SCAN single point, 2 runs (32 atoms): 13 s (5×5×5 k-mesh) and 14 s (32 k-points, spin-polarised) on 4 vCPUs.", "r²SCAN relaxation (32 atoms, 32 k-points, 5 steps): 16 s on 4 vCPUs (Intel Xeon 6975P-C).", "r²SCAN single point with band energies, 2 runs (32 atoms, 32 k-points): 10 s (bands at 2 k-points) and 18 s (bands at 19 k-points) on 4 vCPUs (AMD EPYC).", "Together these used 5.5 vCPU-minutes."]}}